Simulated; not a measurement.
{"series": "on hydroxylated wurtzite ZnO(0001), with 5.6 bridging OH per nm²: MCl₃ binds at O–H and loses Cl as HCl", "what_changes": "the central atom M", "about": "These values are gathered from the members' own records, and the series may have further members that aren't given here. A pair of members is compared in the methods that have both. The methods disagree on it if two put it in opposite orders, each by more than any stated margin, and it's otherwise too close to tell if one is within that margin. Signs are counted likewise. A percentage is null where the mean size is within the margin. Agreement between methods doesn't show that they're right.", "quantities": [{"quantity": "the saddle's energy from the gas, in eV", "methods_and_checks": ["Plane-wave PAW DFT on slabs in VASP 6.6.1, with no zero-point terms. A learned potential proposed the structures, r²SCAN+rVV10 converged them, and any other method is a single point on those. This sort of step missed our check against measurements. Against 4 measured apparent activation energies, of silanes with silica's OH and of water with Al–CH₃, with zero-point terms added, r²SCAN+rVV10 was off by 0.27 eV on average (31% of their mean size), and too low in 2. On the same structures the error was 0.26 eV (30%) in HSE06-D3(BJ), 0.28 eV (33%) in rev-vdW-DF2, 0.48 eV (56%) in RPBE. Of 5 differences over 0.3 eV between those cases, r²SCAN+rVV10 had the right sign in 3, and was off by 0.45 eV (55%) on average. One reference was measured in supercritical CO₂, and one is our slope through two measured rates. No barrier of a metal precursor, or on a nitride, was checked. As a rough test of energies, one molecule's ligand exchanges in r²SCAN+rVV10 released this share of a whole cycle's measured heat, which includes the film's condensation: 72% for Al₂O₃. These checks, and any counts of repeated searches, are from calculations in our DFT code, another code. On our DFT code's structures for 81 cases, VASP's barriers and energies differed from that code's by a mean 0.016 eV in r²SCAN+rVV10 (1.4% of their mean size), by 0.009 eV or less in HSE06-D3(BJ) and RPBE (under 1%), and by 0.031 eV in rev-vdW-DF2 (3%). In the 38 quickest of 64 cases that were repeated whole, r²SCAN+rVV10's values differed by a median 0.013 eV (1%). But three of those searches ended with another path or site, and had values up to fourfold, or 1.5 eV, apart. RPBE has no dispersion term, so can put a state that dispersion binds, as it does a large adsorbed molecule, far too high. The methods' agreement is therefore also counted without it."], "members": [{"member": "B", "note": "Its own record lists a doubt. Its barrier is out of a deeper well, in which a ligand has passed to the surface. Its saddle is very loose, or another motion's.", "r²SCAN+rVV10": -1.99, "HSE06-D3(BJ)": -2.04, "rev-vdW-DF2": -1.75, "RPBE": -0.8}, {"member": "In (monomer)", "note": "Its own record lists a doubt. Its barrier is out of a deeper well, in which a ligand has passed to the surface. Its saddle is very loose, or another motion's.", "r²SCAN+rVV10": -1.47, "HSE06-D3(BJ)": -1.51, "rev-vdW-DF2": -1.17, "RPBE": -0.1}], "agreement": {"margin": 0.03, "all methods but RPBE": {"on_each_member's_sign": {"agree": 2, "disagree": 0}, "on_each_pair's_order": {"agree": 1, "disagree": 0}}, "all methods": {"on_each_member's_sign": {"agree": 2, "disagree": 0}, "on_each_pair's_order": {"agree": 1, "disagree": 0}}, "HSE06-D3(BJ) against r²SCAN+rVV10": {"on_each_member's_sign": {"agree": 2, "disagree": 0}, "on_each_pair's_order": {"agree": 1, "disagree": 0}, "mean_difference": -0.045, "mean_absolute_difference_as_percent_of_the_mean_size": 2.6, "mean_absolute_difference_in_changes_between_members_as_percent_of_their_mean_size": 1.9}, "rev-vdW-DF2 against r²SCAN+rVV10": {"on_each_member's_sign": {"agree": 2, "disagree": 0}, "on_each_pair's_order": {"agree": 1, "disagree": 0}, "mean_difference": 0.27, "mean_absolute_difference_as_percent_of_the_mean_size": 15.6, "mean_absolute_difference_in_changes_between_members_as_percent_of_their_mean_size": 11.5}, "RPBE against r²SCAN+rVV10": {"on_each_member's_sign": {"agree": 2, "disagree": 0}, "on_each_pair's_order": {"agree": 1, "disagree": 0}, "mean_difference": 1.28, "mean_absolute_difference_as_percent_of_the_mean_size": 74.0, "mean_absolute_difference_in_changes_between_members_as_percent_of_their_mean_size": 34.6}}}, {"quantity": "the adsorption energy, in eV", "methods_and_checks": ["Plane-wave PAW DFT on slabs in VASP 6.6.1, with no zero-point terms. A learned potential proposed the structures, r²SCAN+rVV10 converged them, and any other method is a single point on those. This sort of step missed our check against measurements. Against 4 measured apparent activation energies, of silanes with silica's OH and of water with Al–CH₃, with zero-point terms added, r²SCAN+rVV10 was off by 0.27 eV on average (31% of their mean size), and too low in 2. On the same structures the error was 0.26 eV (30%) in HSE06-D3(BJ), 0.28 eV (33%) in rev-vdW-DF2, 0.48 eV (56%) in RPBE. Of 5 differences over 0.3 eV between those cases, r²SCAN+rVV10 had the right sign in 3, and was off by 0.45 eV (55%) on average. One reference was measured in supercritical CO₂, and one is our slope through two measured rates. No barrier of a metal precursor, or on a nitride, was checked. As a rough test of energies, one molecule's ligand exchanges in r²SCAN+rVV10 released this share of a whole cycle's measured heat, which includes the film's condensation: 72% for Al₂O₃. These checks, and any counts of repeated searches, are from calculations in our DFT code, another code. On our DFT code's structures for 81 cases, VASP's barriers and energies differed from that code's by a mean 0.016 eV in r²SCAN+rVV10 (1.4% of their mean size), by 0.009 eV or less in HSE06-D3(BJ) and RPBE (under 1%), and by 0.031 eV in rev-vdW-DF2 (3%). In the 38 quickest of 64 cases that were repeated whole, r²SCAN+rVV10's values differed by a median 0.013 eV (1%). But three of those searches ended with another path or site, and had values up to fourfold, or 1.5 eV, apart. RPBE has no dispersion term, so can put a state that dispersion binds, as it does a large adsorbed molecule, far too high. The methods' agreement is therefore also counted without it."], "members": [{"member": "B", "note": "Its own record lists a doubt. In its adsorbed state a bond of the surface's own has already changed. Its barrier is out of a deeper well, in which a ligand has passed to the surface.", "r²SCAN+rVV10": -2.82, "HSE06-D3(BJ)": -2.95, "rev-vdW-DF2": -2.53, "RPBE": -1.45}, {"member": "In (monomer)", "note": "Its own record lists a doubt. In its adsorbed state a bond of the surface's own has already changed. Its barrier is out of a deeper well, in which a ligand has passed to the surface. ", "r²SCAN+rVV10": -2.97, "HSE06-D3(BJ)": -3.15, "rev-vdW-DF2": -2.63, "RPBE": -1.72}], "agreement": {"margin": 0.03, "all methods but RPBE": {"on_each_member's_sign": {"agree": 2, "disagree": 0}, "on_each_pair's_order": {"agree": 1, "disagree": 0}}, "all methods": {"on_each_member's_sign": {"agree": 2, "disagree": 0}, "on_each_pair's_order": {"agree": 1, "disagree": 0}}, "HSE06-D3(BJ) against r²SCAN+rVV10": {"on_each_member's_sign": {"agree": 2, "disagree": 0}, "on_each_pair's_order": {"agree": 1, "disagree": 0}, "mean_difference": -0.155, "mean_absolute_difference_as_percent_of_the_mean_size": 5.4, "mean_absolute_difference_in_changes_between_members_as_percent_of_their_mean_size": 33.3}, "rev-vdW-DF2 against r²SCAN+rVV10": {"on_each_member's_sign": {"agree": 2, "disagree": 0}, "on_each_pair's_order": {"agree": 1, "disagree": 0}, "mean_difference": 0.315, "mean_absolute_difference_as_percent_of_the_mean_size": 10.9, "mean_absolute_difference_in_changes_between_members_as_percent_of_their_mean_size": 33.3}, "RPBE against r²SCAN+rVV10": {"on_each_member's_sign": {"agree": 2, "disagree": 0}, "on_each_pair's_order": {"agree": 1, "disagree": 0}, "mean_difference": 1.31, "mean_absolute_difference_as_percent_of_the_mean_size": 45.3, "mean_absolute_difference_in_changes_between_members_as_percent_of_their_mean_size": 80.0}}}, {"quantity": "the reaction energy, in eV", "methods_and_checks": ["Plane-wave PAW DFT on slabs in VASP 6.6.1, with no zero-point terms. A learned potential proposed the structures, r²SCAN+rVV10 converged them, and any other method is a single point on those. This sort of step missed our check against measurements. Against 4 measured apparent activation energies, of silanes with silica's OH and of water with Al–CH₃, with zero-point terms added, r²SCAN+rVV10 was off by 0.27 eV on average (31% of their mean size), and too low in 2. On the same structures the error was 0.26 eV (30%) in HSE06-D3(BJ), 0.28 eV (33%) in rev-vdW-DF2, 0.48 eV (56%) in RPBE. Of 5 differences over 0.3 eV between those cases, r²SCAN+rVV10 had the right sign in 3, and was off by 0.45 eV (55%) on average. One reference was measured in supercritical CO₂, and one is our slope through two measured rates. No barrier of a metal precursor, or on a nitride, was checked. As a rough test of energies, one molecule's ligand exchanges in r²SCAN+rVV10 released this share of a whole cycle's measured heat, which includes the film's condensation: 72% for Al₂O₃. These checks, and any counts of repeated searches, are from calculations in our DFT code, another code. On our DFT code's structures for 81 cases, VASP's barriers and energies differed from that code's by a mean 0.016 eV in r²SCAN+rVV10 (1.4% of their mean size), by 0.009 eV or less in HSE06-D3(BJ) and RPBE (under 1%), and by 0.031 eV in rev-vdW-DF2 (3%). In the 38 quickest of 64 cases that were repeated whole, r²SCAN+rVV10's values differed by a median 0.013 eV (1%). But three of those searches ended with another path or site, and had values up to fourfold, or 1.5 eV, apart. RPBE has no dispersion term, so can put a state that dispersion binds, as it does a large adsorbed molecule, far too high. The methods' agreement is therefore also counted without it."], "members": [{"member": "B", "note": "Its own record lists a doubt. Its barrier is out of a deeper well, in which a ligand has passed to the surface.", "r²SCAN+rVV10": -1.47, "HSE06-D3(BJ)": -1.57, "rev-vdW-DF2": -1.34, "RPBE": -0.9}, {"member": "In (monomer)", "note": "Its own record lists a doubt. Its barrier is out of a deeper well, in which a ligand has passed to the surface. ", "r²SCAN+rVV10": -1.01, "HSE06-D3(BJ)": -1.1, "rev-vdW-DF2": -0.83, "RPBE": -0.24}], "agreement": {"margin": 0.03, "all methods but RPBE": {"on_each_member's_sign": {"agree": 2, "disagree": 0}, "on_each_pair's_order": {"agree": 1, "disagree": 0}}, "all methods": {"on_each_member's_sign": {"agree": 2, "disagree": 0}, "on_each_pair's_order": {"agree": 1, "disagree": 0}}, "HSE06-D3(BJ) against r²SCAN+rVV10": {"on_each_member's_sign": {"agree": 2, "disagree": 0}, "on_each_pair's_order": {"agree": 1, "disagree": 0}, "mean_difference": -0.095, "mean_absolute_difference_as_percent_of_the_mean_size": 7.7, "mean_absolute_difference_in_changes_between_members_as_percent_of_their_mean_size": 2.2}, "rev-vdW-DF2 against r²SCAN+rVV10": {"on_each_member's_sign": {"agree": 2, "disagree": 0}, "on_each_pair's_order": {"agree": 1, "disagree": 0}, "mean_difference": 0.155, "mean_absolute_difference_as_percent_of_the_mean_size": 12.5, "mean_absolute_difference_in_changes_between_members_as_percent_of_their_mean_size": 10.9}, "RPBE against r²SCAN+rVV10": {"on_each_member's_sign": {"agree": 2, "disagree": 0}, "on_each_pair's_order": {"agree": 1, "disagree": 0}, "mean_difference": 0.67, "mean_absolute_difference_as_percent_of_the_mean_size": 54.0, "mean_absolute_difference_in_changes_between_members_as_percent_of_their_mean_size": 43.5}}}]}